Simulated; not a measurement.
{"formula": "Al2Mo3O12", "space_group": "Pbcn", "property": "band gap under pressure", "method": {"name": "r²SCAN, from cells of slightly less and more volume with the shape and atoms relaxed, at 0 K", "program": "dft", "known_error": "In our tests of r²SCAN on nine mostly stiff crystals without moments, the gap's dE/d ln V was on average 1.0 eV from the measured one and its dE/dP 7 meV per GPa, though a soft crystal's error per GPa can be many times that."}, "notes": ["The remaining notes are on the crystal's structure and ground state.", "In a wide-gap oxide of Ti, V, Nb, Ta, Mo or W, the gap in r²SCAN is typically 0 to 15% below the measured edge of absorption, by our tests."], "caution": "Some of these results are doubtful; see the notes after them.", "values": {"gap_slope_with_pressure_meV_per_GPa": null, "gap_slope_with_log_volume_eV": null, "least_direct_gap_slope_with_log_volume_eV": null, "hydrostatic_bulk_modulus_GPa": 49.6}, "structure": {"cell": {"a": 12.541, "b": 9.048, "c": 9.13}, "sites": [["Al", "8d", 0.1195, 0.2502, 0.0356], ["Mo", "4c", 0, 0.5242, 0.25], ["Mo", "8d", 0.1452, 0.1019, 0.3799], ["O", "8d", 0.0208, 0.1796, 0.4239], ["O", "8d", 0.0628, 0.3652, 0.8825], ["O", "8d", 0.0965, 0.4102, 0.1667], ["O", "8d", 0.1401, 0.0906, 0.9069], ["O", "8d", 0.1722, 0.1365, 0.1935], ["O", "8d", 0.2439, 0.1802, 0.4929]], "relaxed_in": "r²SCAN", "starting_structure": "a calculated one from the Materials Project"}, "ground_state": {"method": "r²SCAN", "program": "dft", "energy_above_hull_meV_per_atom": 0, "band_gap_eV": 4.22, "magnetic_order": "none"}, "notes_on_the_results": {"notes": ["With 2% less and more volume (steps of 0.02 in ln V), and the shape and atoms relaxed, the pressure changes by +0.94 and −1.04 GPa, which is a bulk modulus of 49.6 GPa. Each 1% of volume changes a by 0.53%, b by 0.20% and c by 0.26%.", "The r²SCAN gap changes by +24 meV when squeezed and by −32 meV when stretched. Those make no single slope. The squeezed side alone gives a dE/d ln V of −1.19 eV and the stretched side −1.60, and neither counts as a result.", "The least direct gap changes by +18 meV when squeezed and by −28 meV when stretched. Those make no single slope. The squeezed side alone gives a dE/d ln V of −0.89 eV and the stretched side −1.41, and neither counts as a result.", "Its elastic constants didn't settle whether the structure is mechanically stable, and these results are for it with its symmetry kept."]}, "run_times": {"this_property": ["r²SCAN relaxation in a fixed cell, 6 runs (68 atoms, 36 k-points): from 44 s (2 steps) to 81 s (5 steps) on 16 vCPUs (AMD EPYC), summing to 6.1 min.", "r²SCAN single point with band energies, 3 runs (68 atoms, bands at 22 k-points): from 26 s (8 k-points) to 30 s (18 k-points) on 16 vCPUs (AMD EPYC), summing to 85 s.", "Together these used 2.0 vCPU-hours."]}}